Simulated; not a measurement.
{"formula": "TbSnGe", "space_group": "Cmcm", "property": "vacancy", "of": {"defect": "Tb vacancy", "charge": 0}, "method": {"name": "r²SCAN supercell, relaxed in a fixed cell", "program": "our DFT code", "known_error": "In 25 pure metals the vacancy's energy was 0.3 eV from the measured one on average and up to 1.1 eV off; no alloy or metallic compound was checked, and of magnetic compounds only two oxides, whose O vacancies were 0.3 and 0.9 eV too high."}, "notes": ["It is in a supercell of 54 atoms that repeats every 10.5 Å.", "Its cell was run without spin, so no moment was looked for.", "The 4f electrons of Tb are held in the core, so their moments are left out, and their number can't change beside a vacancy.", "In the compound the chemical potential of Tb is at most its element's, and wherever it is lower, the vacancy costs less by as much.", "The values leave out spin–orbit coupling.", "The remaining notes are on the crystal's structure and ground state.", "Tb is calculated as trivalent, with its 4f electrons held in the core, so their moment and levels are left out. Its PAW file is pslibrary's, regenerated with an added f projector that was set by agreement with VASP.", "The ground state's values with spin–orbit coupling are our DFT code's without it, plus the changes that VASP finds in r²SCAN, since our DFT code can't add it with our PAW files that hold 4f electrons in the core."], "values": {"formation_energy_with_its_atom_put_in_its_element_eV": 4.3, "the_same_with_no_atom_moved_eV": 4.42, "element_as": "hcp Tb (space group P6_3/mmc; taken without spin, though weak 5d moments would lower that metal by about 20 meV per atom in r²SCAN with 4f frozen)", "change_of_net_moment_without_4f_moments_muB": null}, "structure": {"cell": {"a": 4.249, "b": 16.724, "c": 4.033}, "sites": [["Tb", "4c", 0, 0.0959, 0.25], ["Sn", "4c", 0, 0.7441, 0.25], ["Ge", "4c", 0, 0.4503, 0.25]], "relaxed_in": "r²SCAN", "starting_structure": "a calculated one from the Materials Project"}, "ground_state": {"method": "r²SCAN", "program": "our DFT code", "energy_above_hull_meV_per_atom": 0, "magnetic_order_without_4f_moments": "none"}, "notes_on_the_results": {"notes": ["Relaxing moves the nearest atoms: 6 Ge by 0.02 Å inwards on average; 4 Sn by between 0.38 Å inwards and 0.10 Å outwards.", "A learned potential (PET-OMat) gave DFT its first guess, and found no other low minimum by pushing the atoms around this vacancy. From the undistorted crystal, DFT reached the same energy."]}, "run_times": {"this_property": ["The learned potential PET-OMat, relaxations of a supercell with a vacancy (53 atoms, 1 defect position): 43 s on 16 vCPUs (AMD EPYC).", "Our DFT code, r²SCAN relaxation in a fixed cell, 3 runs (16 k-points): from 37 s (53 atoms, 6 steps) to 48 s (53 atoms, 5 steps) on 16 vCPUs (AMD EPYC), summing to 2.1 min.", "Our DFT code, r²SCAN single point, 2 runs (6 atoms): 9 s (144 k-points) and 24 s (1,152 k-points) on 4 vCPUs (AMD EPYC).", "Our DFT code, r²SCAN single point, 2 runs (53 atoms): 31 s (16 k-points) and 2.9 min (128 k-points) on 16 vCPUs (AMD EPYC).", "Together these used 1.7 vCPU-hours.", "Its runs, timed or not, include those on the perfect crystal, but not any shared ones behind its element's energy."]}}